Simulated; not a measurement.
{"formula": "CaPt3Ge2", "space_group": "C2/m", "property": "orbital make-up of the electronic states", "method": {"name": "r²SCAN, with Löwdin's projections of the states", "program": "our DFT code", "known_error": "In our tests on 61 crystals, our DFT code and VASP agreed within 0.05 eV on a centre and 1 point on a share nine times in ten, but another choice of orbitals often changes a share by 10 to 60% of itself, and typically moves a centre by 0.1 eV, or by 0.3 for an early metal's d and 0.7 for a metal's p."}, "notes": ["Our DFT code projects the states on free atoms' orbitals, made orthogonal by Löwdin's method, and our own script averages over energy, so counts and shares are approximate.", "A shell's centre is the mean energy of the middle 80% of its filled states, over all its element's atoms, and its marks are the means around their 10% and 90% points. Its count includes its share of the bonds, so a formally empty shell has one too.", "Energies are from the Fermi level, and states are counted down to −12 eV, or −17 for Ge 4s and Ge 4p. A shell may have gaps between its marks, so its centre is a mean and needn't be a level. Weight in a distant band can pull a mark far out, and the centre too.", "Densities of states are of both spins, and are converged to about 5%, except beside narrow peaks and in dips. Those at the Fermi level are averaged over about 0.1 eV, so beside a steep edge they take in its tail.", "The rest of the states lies in shells that aren't named, such as most elements' outer s, or in no orbital, as between the atoms. Most metals' empty p shells aren't projected on, so their neighbours' counts and shares take in part of that weight.", "The empty d shell of Ca is projected on for the shares, and not for the counts.", "The d shell of Ca is wide enough to take in part of the neighbours' states, so its weight at the Fermi level can be too high.", "These states are calculated without spin–orbit coupling, which would split Pt 5d."], "structure": {"cell": {"a": 16.507, "b": 4.032, "c": 10, "beta": 105.93}, "sites": [["Ca", "2a", 0, 0, 0], ["Ca", "4i", 0.1588, 0, 0.7022], ["Pt", "2d", 0, 0.5, 0.5], ["Pt", "4i", 0.0377, 0, 0.3246], ["Pt", "4i", 0.2193, 0, 0.393], ["Pt", "4i", 0.3251, 0, 0.0459], ["Pt", "4i", 0.3794, 0, 0.8009], ["Ge", "4i", 0.1971, 0, 0.1301], ["Ge", "4i", 0.3614, 0, 0.5446], ["Ge", "4i", 0.4609, 0, 0.2205]], "relaxed_in": "r²SCAN", "starting_structure": "a calculated one from the Alexandria database"}, "values": {"filled_shells": {"Pt 5d": {"electrons_per_atom": 9.0, "centre_eV": -3.75, "lower_mark_eV": -5.9, "upper_mark_eV": -1.8}, "Ge 4s": {"electrons_per_atom": 1.5, "centre_eV": -9.44, "lower_mark_eV": -11.4, "upper_mark_eV": -2.7}, "Ge 4p": {"electrons_per_atom": 3.0, "centre_eV": -4.15, "lower_mark_eV": -6.9, "upper_mark_eV": -0.7}}, "states_at_the_fermi_level_per_eV_per_atom": 0.34, "mean_states_per_eV_per_atom_in_ranges_from_the_fermi_level": {"−1.5 to 0 eV": 0.4, "−0.3 to 0 eV": 0.33, "0 to 0.3 eV": 0.31, "0 to 1.5 eV": 0.34}, "shares_at_the_fermi_level_percent": {"Pt 5d": 43, "Ge 4p": 33, "Ca 3d": 11, "Ge 4s": 4, "the rest": 10}, "states_at_the_fermi_level_per_eV_per_atom_of_its_element": {"Ca 3d": 0.21, "Pt 5d": 0.29, "Ge 4s": 0.037, "Ge 4p": 0.33}}, "ground_state": {"method": "r²SCAN", "program": "our DFT code", "energy_above_hull_meV_per_atom": 0, "magnetic_order": "none"}, "notes_on_the_results": {"notes": ["Within 1.5 eV of the Fermi level the density of states, per eV and atom and averaged over about 0.1 eV, is highest (0.52) at the lower end of that range. Within 1.5 eV of the Fermi level it is lowest (0.28) at +0.25 eV."]}, "run_times": {"this_property": ["Our DFT code, r²SCAN single point with density of states, 2 runs (18 atoms, 324 k-points, 2,023-point k-mesh for the density of states): 3.0 to 4.6 min each on 16 vCPUs.", "Of these, the runs added for the analysis of the shells (methods run: r²SCAN) used 73 vCPU-minutes.", "Of these, the runs added for the analysis of the Fermi level (methods run: r²SCAN) used 49 vCPU-minutes.", "A calculation may also rest on runs that weren't added for it."]}}